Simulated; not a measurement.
{"step": "Ni(CH2CHCH2)2* → Ni(CH2CHCH2)(CH2CHCH)* + H*", "covered_by": "Ni*, 9 in the cell, or 7.8 a nm²", "face": "NiSi(111)", "about": "Part of a network of reactions for the thermal atomic layer deposition of NiSi on itself. The slab was cut from the crystal at rev-vdW-DF2's lattice (a = 5.156, b = 3.364, c = 5.600 Å), and is 8.2 Å thick, with its lowest 57% of atoms held and Ni and Si outermost. In rev-vdW-DF2 it had the lowest surface energy, by only 1 to 3%, of 39 endings of 9 low-index faces that aren't polar, each in its smallest cell, at chemical potentials midway between those of the film's equilibria with its two neighbouring solids. In rev-vdW-DF2's tests of this slab with Cl, CO and an adatom, a finer k-mesh than the energies' moved an energy of adsorption by up to 0.01 eV (0.8%), a wider cell (where the site was the same) by 0.009 eV (0.7%), and more held layers by 0.03 eV (2.3%), where the percentages are of those energies' mean size.", "method": "Plane-wave PAW DFT in our DFT code. rev-vdW-DF2 made the structures and vibrations, from starts that learned potentials proposed, and r²SCAN+rVV10, optB88-vdW and RPBE are single points on those structures. optB88-vdW is close kin to rev-vdW-DF2, so their agreement shows little. RPBE has no dispersion, so it binds large fragments too weakly, to the slab and to each other. A star marks what is adsorbed. Energies are electronic, with no zero-point energy unless they say so. PET-MAD ran with D3 dispersion. The slab is Ni42Si48, with its lowest 51 atoms held, in a cell of 1.16 nm² by 25 Å, with a dipole correction. Its k-mesh is 2×2 shifted for structures and 3×3 shifted for energies, which are extrapolated from a Gaussian smearing of 0.2 eV. Each energy had a search for lower electronic states. rev-vdW-DF2's also tested for a magnet, and the other methods have spin only where it found one. But r²SCAN+rVV10, which favours magnets, was tried with spin on this layer in any case. In a bond or a structure the slab's atoms are marked (s) and the layer's (l), and z is from the slab's highest atom under the layer alone. Atoms count as bonded within 1.22 times the sum of their covalent radii plus 0.1 Å, and hollows of different stacking aren't told apart. Wavenumbers are with the slab held still, so by the reduced mass the stretch of a bond to one of its atoms is too low, by up to about half where that atom is much the lighter. The layer is held still too, so the stretch of a heavy atom's bond to one of its light atoms can be several times too low. The layer serves as the surface. Its atoms stay near their places in the lowest arrangement found in which all touch the slab, and none of the slab's moves by over about 1.8 Å. Each energy is taken against that layer alone. Whatever the equation names is added to the whole layer. Whether such a layer would form, or last at a process's temperature, isn't tested here. Each reactant and product is at its lowest found, in a cell of its own with the whole layer.", "the_layer_alone_in_rev-vdW-DF2": {"copies_by_their_bonds": {"Ni to 1 Ni and 3 Si": 6, "Ni to 2 Ni and 3 Si": 3}, "contacts_of_bonding_length_between_copies": {"Ni–Ni": 9}}, "search": "The learned potential PET-MAD began 18 scans and 40 guesses with the bonds half made, and refined the lowest. Another search began from a low pose of Ni(CH2CHCH2)2* that DFT had relaxed, and DFT also tried pulling that apart. DFT tried only the lowest few paths, and a lower one may exist. Moves between sites are taken to be faster than the step.", "known_errors": ["Against 15 barriers of small molecules on Ru, Rh, Ir and NiAl, derived from measurements (three are those of functionals that match molecular beams, one of them RPBE), the mean absolute error was 0.41 eV (46% of the mean size) in rev-vdW-DF2, 0.50 (55%) in r²SCAN+rVV10, 0.35 (39%) in optB88-vdW and 0.16 (18%) in RPBE. On average rev-vdW-DF2 put the 7 from the gas 0.56 eV (77%) too low, the 5 splittings on the surface 0.29 eV (31%) too low and the 3 recombinations 0.28 eV (22%) too high. In rev-vdW-DF2, 29 differences between them of over 0.2 eV (0.87 on average) were 58% off, and 86% had the right sign. So rev-vdW-DF2 missed our pass mark (0.2 eV and 25%, with differences under 50% off and 85% right in sign). RPBE met it. Trends between faces are barely tested. No measured case had a halogen, a precursor or a large ligand, or was on Mo or a silicide.", "In all 26 whole reactions that were checked against tabulated enthalpies (of metal halides, carbonyls and RuO₄), all four methods put the way from the gaseous precursor to the film too far uphill, by a mean 1.6 to 1.9 eV a molecule (47% to 57% of the mean size). Their spread doesn't show this error, and how it's shared among the steps is unknown.", "That check is of clean faces. Among spectators only two values were checked, water's binding among O on Ru and CO's barrier to burning among O on Rh (with 0.44 of a layer, against the measured 0.5), and the mean absolute error was 0.18 eV (20% of the mean size) in rev-vdW-DF2, 0.33 (37%) in r²SCAN+rVV10, 0.18 (21%) in optB88-vdW and 0.27 (30%) in RPBE. These are too few for a pass.", "A lower arrangement may exist. A fragment that is no step's reactant has seldom had such a start.", "Of 161 random states and tops on covered faces, a search twice as long from another seed found one lower by over 0.1 eV for 29 (18%), by 1.12 eV at most, and only a higher one for 25. It found one for 1 of the 2 that had none.", "In 14 random cases with no spin in the narrower cells, VASP's r²SCAN+rVV10 gave the saddles' heights over their two ends within 0.008 eV of this program's on average (1.0% of their mean size), and 0.04 eV at worst."], "outcome": "The top is a saddle that was converged on DFT's forces, with a negative curvature along its mode. DFT relaxations from its two sides gave the structures before and after it. Those could stop at 0.05 eV/Å, so either may be a shelf and no true minimum.", "top_above_the_reactants_eV": {"covered": {"r²SCAN+rVV10": 1.18, "optB88-vdW": 1.19, "RPBE": 1.31}, "clean": {"rev-vdW-DF2": 1.21, "r²SCAN+rVV10": 1.24, "optB88-vdW": 1.21, "RPBE": 1.26}}, "top_above_the_free_molecule_eV": {"covered": {"r²SCAN+rVV10": -3.37, "optB88-vdW": -2.65, "RPBE": -0.98, "signs": "agree"}, "clean": {"rev-vdW-DF2": -1.99, "r²SCAN+rVV10": -2.32, "optB88-vdW": -2.04, "RPBE": -0.53}}, "rise_of_the_top_from_the_clean_face_eV": {"r²SCAN+rVV10": -1.05, "optB88-vdW": -0.61, "RPBE": -0.46, "signs": "agree"}, "rates": {"about": "By transition-state theory, at kT/h over the highest in free energy of the top and the two sides, with no tunnelling, diffusion or count of equivalent paths. Where two fragments meet, a constant is per site, and is to be multiplied by both coverages. The adsorbate's atoms vibrate harmonically on a rigid slab, with imaginary modes and those under 50 cm⁻¹ raised to that, which understates the entropy of what is loosely bound. They leave out the layer's own vibrations and the entropy of its arrangements. The products apart have no energy here, so no rise to them is counted.", "°C": [200, 300, 400], "forward": {"rev-vdW-DF2_zero_point_change_to_the_top_eV": -0.18, "rev-vdW-DF2_prefactor_over_the_top_at_300_°C_per_s": "1.7e+12", "log10_rate_constant_per_s": {"rev-vdW-DF2": [2.0, 3.8, 5.1], "r²SCAN+rVV10": [1.6, 3.5, 4.8], "optB88-vdW": [1.5, 3.4, 4.8], "RPBE": [0.2, 2.4, 3.9], "range": [1.8, 1.4, 1.2], "range_without_RPBE": [0.5, 0.4, 0.3]}}, "from_the_gas": {"about": "Of an ideal gas that is trapped at every collision, and then either leaves or takes this step, on 15 sites a nm².", "collisions_per_site_and_s_at_10_Pa": [6800.0, 6200.0, 5700.0], "log10_chance_per_collision": {"rev-vdW-DF2": [0.0, 0.0, 0.0], "r²SCAN+rVV10": [0.0, 0.0, 0.0], "optB88-vdW": [0.0, 0.0, 0.0], "RPBE": [0.0, 0.0, 0.0], "range": [0.0, 0.0, 0.0], "range_without_RPBE": [0.0, 0.0, 0.0]}}}, "in_rev-vdW-DF2": {"apart": {"Ni(CH2CHCH2)2*": "Ni to 4 Ni and 2 Si; C to 1 Ni (×6)", "H*": "H to 2 Ni"}, "along_the_path": {"before": {"eV_against_the_top_on_the_structures_mesh": -0.55, "parting_C10–H12_Å": 1.15, "bonded": "Ni to 4 Ni and 2 Si; C to 1 Ni (×4); H to 1 Ni; C to 2 Ni"}, "top": {"eV_against_the_top_on_the_structures_mesh": 0.0, "parting_C10–H12_Å": 1.8, "bonded": "Ni to 4 Ni and 2 Si; C to 1 Ni (×4); H to 1 Ni; C to 2 Ni"}, "after": {"eV_against_the_top_on_the_structures_mesh": -0.39, "parting_C10–H12_Å": 2.74, "bonded": "Ni to 4 Ni and 2 Si; C to 1 Ni (×4); H to 2 Ni; C to 2 Ni"}}, "at_the_top": {"bonds_to_the_slab_Å": {"Ni1–Si(s)": [2.2, 2.61], "Ni1–Ni(l)": [2.5, 2.59, 2.72], "Ni1–Ni(s)": [2.61], "C2–Ni(l)": [2.11], "C5–Ni(l)": [2.05], "C7–Ni(l)": [1.99], "C10–Ni(l)": [1.93], "H12–Ni(l)": [1.49], "C15–Ni(l)": [2.07, 2.25]}, "own_bonds_Å": {"Ni1–C2": 2.17, "C2–C5": 1.44, "C5–C7": 1.44, "Ni1–C10": 2.02, "C10–C13": 1.42, "C13–C15": 1.42}, "bader_charge_e": -0.73, "bader_charges_e": {"Ni1": 0.11, "C2": -0.23, "C5": -0.1, "C7": -0.15, "C10": -0.28, "C13": -0.01, "C15": -0.25}, "work_function_eV": {"the_layer_alone": 4.85, "with_it": 4.16}, "wavenumbers_cm-1": "712i 62 102 108 137 138 152 175 212 283 305 318 339 383 417 452 479 489 536 629 645 669 785 803 836 888 918 935 943 977 986 1030 1156 1177 1190 1210 1317 1337 1397 1408 1426 1873 2635 2853 2896 2958 2965 2997 3020 3039 3051"}}, "notes": ["Ni(CH2CHCH2)2* is bound differently on the clean face (Ni to 2 Ni and 1 Si; C to 1 Si (×2)), so the two faces' values are of unlike states.", "The two faces' tops are bound in unlike ways, so their difference includes a change of path."], "doubts": ["Some of these results are doubtful; see the notes after them."], "notes_on_the_results": {"doubts": ["In rev-vdW-DF2 3 of 5 starts of Ni(CH2CHCH2)2* didn't stay as they were. The lowest of those became Ni(CH2CHCH2)* + CH2CHCH2*, 0.14 eV below the given state, which may be short-lived."]}, "run_times": ["a search for a fragment's layers with the learned potential PET-MAD (117 atoms): 2,787 s on 16 vCPUs (AMD EPYC).", "anneals by molecular dynamics, and relaxations with a learned potential, and not DFT (99 atoms): 106 s on one shared H100.", "relaxations with a learned potential, and not DFT (99 atoms): 1 s on one shared H100.", "rev-vdW-DF2 relaxation of a slab in our DFT code, 5 runs (99 atoms): 80 to 168 s each on 16 vCPUs (AMD EPYC, Intel Xeon).", "rev-vdW-DF2 single point on a slab in our DFT code, with a search for lower electronic states, 3 runs (99 to 116 atoms): 52 to 649 s each on 16 vCPUs (AMD EPYC, Intel Xeon).", "a search for a fragment's poses with the learned potential PET-MAD (116 atoms): 1,584 s on 16 vCPUs (AMD EPYC).", "a search for a step's saddles with the learned potential PET-MAD, 2 runs (116 atoms): 2,145 to 2,196 s each on 16 vCPUs (AMD EPYC, Intel Xeon).", "rev-vdW-DF2 search for a saddle and its ends in our DFT code, with the learned potential PET-MAD choosing the steps, 3 runs (116 atoms): 1,171 to 4,531 s each on 16 vCPUs (AMD EPYC, Intel Xeon).", "r²SCAN+rVV10 single point on a slab in our DFT code, with a search for lower electronic states, 3 runs (99 to 116 atoms): 136 to 349 s each on 16 vCPUs (AMD EPYC).", "optB88-vdW single point on a slab in our DFT code, with a search for lower electronic states, 2 runs (99 to 116 atoms): 61 to 208 s each on 16 vCPUs (AMD EPYC, Intel Xeon).", "RPBE single point on a slab in our DFT code, with a search for lower electronic states, 2 runs (99 to 116 atoms): 71 to 80 s each on 16 vCPUs (AMD EPYC, Intel Xeon).", "r²SCAN+rVV10 single point on a slab in our DFT code, with a search for lower electronic states (116 atoms): 265 s on 32 vCPUs (AMD EPYC).", "rev-vdW-DF2 force constants of an adsorbate by finite differences in our DFT code, 3 runs (116 atoms): 648 to 1,736 s each on 16 vCPUs (AMD EPYC, Intel Xeon)."]}